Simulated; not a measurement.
{"formula": "KCeHgCl6", "space_group": "P-31c", "property": "orbital make-up of the electronic states", "method": {"name": "r²SCAN+rVV10, with Löwdin's projections of the states", "program": "our DFT code", "known_error": "In our tests on 61 crystals, our DFT code and VASP agreed within 0.05 eV on a centre and 1 point on a share nine times in ten, but another choice of orbitals often changes a share by 10 to 60% of itself, and typically moves a centre by 0.1 eV, or by 0.3 for an early metal's d and 0.7 for a metal's p."}, "notes": ["Our DFT code projects the states on free atoms' orbitals, made orthogonal by Löwdin's method, and our own script averages over energy, so counts and shares are approximate.", "A shell's centre is the mean energy of the middle 80% of its filled states, over all its element's atoms, and its marks are the means around their 10% and 90% points. Its count includes its share of the bonds, so a formally empty shell has one too.", "Energies are from the valence-band top, and states are counted down to −12 eV, or −17 for K 3p, Ce 5d, Hg 5d and Cl 3p. A shell may have gaps between its marks, so its centre is a mean and needn't be a level. Weight in a distant band can pull a mark far out, and the centre too.", "The shares of the highest filled and the lowest empty state are means over any states that are degenerate with them. Those within 0.3 eV can differ, since a flatter band nearby can outweigh that state.", "The rest of the states lies in shells that aren't named, such as most elements' outer s, or in no orbital, as between the atoms. At the lowest empty state it is so large that the named shells are a poor description. Most metals' empty p shells aren't projected on, so their neighbours' counts and shares take in part of that weight.", "The d shell of Ce is wide enough to take in part of the neighbours' states, so its weight in the filled states can be too high.", "These states are calculated without spin–orbit coupling, which would split Ce 4f and Hg 5d.", "The remaining notes are on the crystal's structure and ground state.", "r²SCAN leaves the 4f electron of trivalent Ce at the Fermi level, which can make an insulator a metal. A partly filled 4f shell has several states in r²SCAN, and a calculation can end in one that is up to 0.1 eV per atom above the lowest.", "r²SCAN+rVV10 can choose the wrong magnetic order, or give one to a crystal that really has none."], "caution": "The crystal's structure or ground state is in some doubt; see the notes after the results.", "structure": {"cell": {"a": 7.01, "c": 13.153}, "sites": [["K", "2b", 0, 0, 0], ["Ce", "2c", "1/3", "2/3", 0.25], ["Hg", "2d", "2/3", "1/3", 0.25], ["Cl", "12i", 0.009, 0.3716, 0.6307]], "relaxed_in": "r²SCAN+rVV10", "starting_structure": "a calculated one from the Alexandria database"}, "values": {"filled_shells": {"K 3p": {"electrons_per_atom": 6.0, "centre_eV": -13.55, "lower_mark_eV": -13.6, "upper_mark_eV": -13.5}, "Ce 5d": {"electrons_per_atom": 1.5, "centre_eV": null, "lower_mark_eV": null, "upper_mark_eV": -3.4}, "Ce 4f": {"electrons_per_atom": 1.2, "centre_eV": -0.35, "lower_mark_eV": -3.3, "upper_mark_eV": 0.0}, "Hg 5d": {"electrons_per_atom": 10.0, "centre_eV": -7.28, "lower_mark_eV": -7.5, "upper_mark_eV": -5.5}, "Cl 3p": {"electrons_per_atom": 5.5, "centre_eV": -3.67, "lower_mark_eV": -5.0, "upper_mark_eV": -2.8}}, "shares_within_0.3_eV_of_the_valence_band_top_percent": {"Ce 4f": 100}, "shares_within_0.3_eV_of_the_conduction_band_bottom_percent": {"Ce 4f": 67, "Cl 3p": 9, "Ce 5d": 3, "the rest": 21}, "shares_of_the_highest_filled_state_percent": {"Ce 4f": 100}, "shares_of_the_lowest_empty_state_percent": {"Cl 3p": 21, "Ce 5d": 7, "Ce 4f": 3, "the rest": 70}}, "ground_state": {"method": "r²SCAN+rVV10", "program": "our DFT code", "energy_above_hull_meV_per_atom": 78, "magnetic_order": "antiferromagnetic", "kind_of_order_is_decided_in_this_method": false}, "notes_on_the_results": {"notes": ["Part of Ce 5d lies far down, among the s bands, which pull its lower mark down to −16.0 eV, and can pull its centre too, which comes out at −5.95 eV, so neither is given as a value.", "The highest energy at which K 3p holds most of the states is −13.53 eV, and the next band begins 6.00 eV above that.", "The remaining notes are on the crystal's structure and ground state.", "The magnetic order is undecided, since the states that were compared may fill their orbitals differently.", "Beside the open 4f shell of trivalent Ce, the gap in r²SCAN+rVV10 usually opens at the 4f levels, and one of this size was typically a third of HSE06's in our tests."]}, "run_times": {"this_property": ["Our DFT code, r²SCAN+rVV10 single point with density of states, with its SCF unconverged (36 atoms, 45 k-points, 200-point k-mesh for the density of states, spin-polarised): 9.4 min on 16 vCPUs (Intel Xeon).", "Our DFT code, r²SCAN+rVV10 single point with density of states (36 atoms, 45 k-points, 200-point k-mesh for the density of states, spin-polarised): 13 min on 32 vCPUs (Intel Xeon).", "Together these used 9.3 vCPU-hours."]}}